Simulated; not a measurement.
{"formula": "Y3In", "space_group": "P6_3/mmc", "property": "orbital make-up of the electronic states", "method": {"name": "r²SCAN, with Löwdin's projections of the states", "program": "our DFT code", "known_error": "In our tests on 61 crystals, our DFT code and VASP agreed within 0.05 eV on a centre and 1 point on a share nine times in ten, but another choice of orbitals often changes a share by 10 to 60% of itself, and typically moves a centre by 0.1 eV, or by 0.3 for an early metal's d and 0.7 for a metal's p."}, "notes": ["Our DFT code projects the states on free atoms' orbitals, made orthogonal by Löwdin's method, and our own script averages over energy, so counts and shares are approximate.", "A shell's centre is the mean energy of the middle 80% of its filled states, over all its element's atoms, and its marks are the means around their 10% and 90% points. Its count includes its share of the bonds, so a formally empty shell has one too.", "Energies are from the Fermi level, and states are counted down to −17 eV. A shell may have gaps between its marks, so its centre is a mean and needn't be a level. Weight in a distant band can pull a mark far out, and the centre too.", "Densities of states are of both spins, and are converged to about 5%, except beside narrow peaks and in dips. Those at the Fermi level are averaged over about 0.1 eV, so beside a steep edge they take in its tail.", "The rest of the states lies in shells that aren't named, such as most elements' outer s, or in no orbital, as between the atoms. Most metals' empty p shells aren't projected on, so their neighbours' counts and shares take in part of that weight.", "The d shell of Y is wide enough to take in part of the neighbours' states, so its weight in the filled states and at the Fermi level can be too high.", "These states are calculated without spin–orbit coupling, which would split In 5p.", "The remaining notes are on the crystal's structure and ground state.", "r²SCAN can give a metal moments that are too large, or that the real one lacks, and can choose the wrong order."], "caution": "The crystal's structure or ground state is in some doubt; see the notes after the results.", "values": {"filled_shells": {"Y 4d": {"electrons_per_atom": 2.0, "centre_eV": -1.19, "lower_mark_eV": -3.5, "upper_mark_eV": -0.2}, "In 5s": {"electrons_per_atom": 1.2, "centre_eV": -5.67, "lower_mark_eV": -6.3, "upper_mark_eV": -4.1}, "In 5p": {"electrons_per_atom": 2.6, "centre_eV": -1.67, "lower_mark_eV": -3.1, "upper_mark_eV": -0.7}}, "states_at_the_fermi_level_per_eV_per_atom": 0.76, "mean_states_per_eV_per_atom_in_ranges_from_the_fermi_level": {"−1.5 to 0 eV": 1.02, "−0.3 to 0 eV": 0.8, "0 to 0.3 eV": 0.72, "0 to 1.5 eV": 1.02}, "shares_at_the_fermi_level_percent": {"Y 4d": 85, "In 5p": 7, "In 5s": 1, "the rest": 8}, "states_at_the_fermi_level_per_eV_per_atom_of_its_element": {"Y 4d": 0.86, "In 5s": 0.016, "In 5p": 0.2}}, "structure": {"cell": {"a": 6.908, "c": 5.647}, "sites": [["Y", "6h", 0.8287, 0.6574, 0.25], ["In", "2c", "1/3", "2/3", 0.25]], "relaxed_in": "r²SCAN", "starting_structure": "a calculated one from the Materials Project"}, "ground_state": {"method": "r²SCAN", "program": "our DFT code", "energy_above_hull_meV_per_atom": 20, "magnetic_order": "ferromagnetic"}, "notes_on_the_results": {"notes": ["Within 1.5 eV of the Fermi level the density of states, per eV and atom and averaged over about 0.1 eV, is highest (1.78) at +1.05 eV. It stays above half of that from +0.58 to +1.48 eV. Within 1.5 eV of the Fermi level it is lowest (0.62) at +0.35 eV.", "The remaining notes are on the crystal's structure and ground state.", "Learned potentials relaxed some other structures of this formula and put them higher, and DFT didn't calculate them, so one may still be lower."]}, "run_times": {"this_property": ["Our DFT code, r²SCAN single point with density of states (8 atoms, 252 k-points, 1,452-point k-mesh for the density of states, spin-polarised): 36 s on 16 vCPUs (AMD EPYC)."]}}